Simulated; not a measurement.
{"formula": "CaWO4", "space_group": "I4_1/a", "property": "the elastic constants, and the bulk, shear and Young's moduli", "method": {"name": "small strains, starting from the crystal as relaxed in r²SCAN", "program": "our DFT code", "run_in": "r²SCAN", "as_run": ["Our DFT code strained the relaxed crystal, in r²SCAN."], "in_general": "The cell is strained slightly along each independent direction, its atoms are relaxed, and the elastic constants are read from the stresses, in the ground state's own method and magnetic order. The moduli are Hill's means for a dense polycrystal at 0 K. They say how a perfect crystal gives at first, and nothing of when it yields or breaks. Our DFT code, VASP or ABINIT gives the forces and stresses, and our own scripts fit the constants to them. Outside our DFT code they also relax the atoms, and they correct VASP's stress for its cutoff."}, "notes": ["Our DFT code strained the relaxed crystal, in r²SCAN."], "structure": {"origin_choice": 2, "cell": {"a": 5.241, "c": 11.345}, "sites": [["Ca", "4a", 0, 0.25, 0.125], ["W", "4b", 0, 0.25, 0.625], ["O", "16f", 0.1539, 0.0086, 0.7109]], "relaxed_in": "r²SCAN", "starting_structure": "a measured one from the Crystallography Open Database"}, "values": {"bulk_modulus_in_GPa": 85, "shear_modulus_in_GPa": 38, "Young's_modulus_in_GPa": 100}, "notes_on_the_results": {"notes": ["Elastic constants in GPa (atoms relaxed under strains of about 1%, x along a and y in the plane of a and b): C₁₁ = 153, C₁₂ = 66.9, C₁₃ = 48.3, C₃₃ = 135, C₄₄ = 34.0, C₆₆ = 42.2, C₁₆ = −18.6.", "A polycrystal, by Hill's mean: bulk modulus 84.7 GPa, shear modulus 38.4 GPa, Young's modulus 100 GPa, Poisson's ratio 0.30."]}, "run_times": {"this_calculation": ["Our DFT code, r²SCAN relaxation in a fixed cell for the elastic constants, 5 runs (12 atoms, 128 k-points): from 6 s (2 steps) to 29 s (6 steps) on 16 vCPUs (Intel Xeon), summing to 93 s."]}}